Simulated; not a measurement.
{"formula": "Na2PoO2(OH)4", "space_group": "C2/c", "property": "refractive index and optical absorption", "method": {"name": "r²SCAN+rVV10 by independent particles, moved to HSE06's gap, without excitons, local fields, phonons or spin–orbit coupling", "program": "dft", "known_error": "In our tests on 54 crystals with direct gaps over 1.2 eV, it missed the refractive index measured below the gap by 3% on average, while Abbe numbers were about a quarter too high, and absorption near the edge was often only half the measured."}, "notes": ["Local fields would lower the index and the absorption most for light polarised perpendicular to its layers. In our tests on four layered semiconductors, that index less the one within the layers was 0.2 to 0.6 too high, so a large birefringence may be half the real one, and a small one many times too small or of the wrong sign. If p, d or f levels of Po form a band edge, spin–orbit coupling mixes them, which can brighten a weak or forbidden transition, though not one that parity forbids, and can shrink the spread between polarisations.", "The onsets share the error of HSE06's gap. In our tests on 150 semiconductors to which it gave 1 to 4 eV, HSE06 missed the measured gap by 0.3 eV on average, and was up to about 1 eV too narrow in ionic ones.", "The remaining notes are on the crystal's structure and ground state.", "Nearly all the compounds of Po from which the hull is built are copies of like elements' compounds, so a missing competing phase is likelier than usual."], "caution": "The crystal's structure or ground state is in some doubt; see the notes after the results.", "structure": {"cell": {"a": 5.885, "b": 10.284, "c": 9.129, "beta": 94.92}, "sites": [["Na", "4e", 0, 0.1364, 0.25], ["Na", "4e", 0, 0.7982, 0.25], ["Po", "4e", 0, 0.4776, 0.25], ["O", "8f", 0.1246, 0.3239, 0.1279], ["O", "8f", 0.1309, 0.3904, 0.6232], ["O", "8f", 0.1851, 0.0362, 0.6262], ["H", "8f", 0.0563, 0.3399, 0.0263], ["H", "8f", 0.2237, 0.0541, 0.5244]], "relaxed_in": "r²SCAN+rVV10", "starting_structure": "a guess, made by putting other elements into another crystal's structure, with its cell estimated from like compounds, by learned potentials and a fit to DFT's volumes"}, "values": {"refractive_index_at_long_wavelengths": 1.76, "electronic_permittivity": 3.1, "refractive_index_at_589_nm": 1.81, "refractive_index_at_589_nm_by_polarisation": {"at 42° from c": 1.78, "along b": 1.81, "at 37° from a": 1.83}, "birefringence_at_long_wavelengths": 0.048, "birefringence_at_589_nm": 0.056, "abbe_number": 20, "onset_of_direct_absorption_at_1_per_μm_eV": 3.48, "onset_above_band_gap_eV": 0.31, "onset_of_direct_absorption_at_10_per_μm_eV": 4.02, "direct_absorption_at_589_nm_per_μm": 0, "efficiency_of_an_ideal_solar_cell_0.5_μm_thick_by_direct_absorption_percent": 1.8}, "ground_state": {"method": "r²SCAN+rVV10", "program": "dft", "energy_above_hull_meV_per_atom": 15, "magnetic_order": "none"}, "notes_on_the_results": {"notes": ["Every transition is moved up by 1.12 eV, which makes the least direct gap 3.17 eV, as in HSE06. That is also its band gap.", "The transition across r²SCAN+rVV10's least direct gap, at Γ, is weak: its Kane energy 2|p|²/m is 0.17 eV, as a mean over polarisations. The first transition at that point whose mean Kane energy is 1 eV or more lies 2.95 eV higher.", "Direct absorption that is under 1 per μm, but can still matter in a thick piece, begins at the least direct gap of 3.17 eV.", "Some polarisation reaches 1 per μm at 3.21 eV, and at 3.78 eV all of them do, a spread of 0.57 eV. The first polarisation lies at 4° from c and the last along b, 90° apart.", "Up to 10 eV, the mean ε₂, smoothed by 0.1 eV, has 5 peaks, of which the lowest in energy and the most prominent are 2.1 at 4.7 eV, 2.5 at 6.7 eV, 2.1 at 7.3 eV and 5.0 at 9.5 eV.", "Sunlight (AM1.5G) offers 1.1 mA/cm² above the band gap of 3.17 eV, of which a film 500 nm thick on a mirror, with no reflection at its front, absorbs 0.7. With only the radiative loss of a perfect absorber with that gap, a film's efficiency would be 1.8%.", "The remaining notes are on the crystal's structure and ground state.", "Spin–orbit coupling narrows the gap in r²SCAN+rVV10 little, if at all. In our tests on such compounds of Pb, Bi or Po, that gap was typically 20 to 30% narrower than HSE06's, which may itself be too wide."]}, "run_times": {"this_property": ["HSE06 single point with band energies (26 atoms, 45 k-points, bands at 6 k-points): 47 s on 16 vCPUs (Intel Xeon).", "r²SCAN+rVV10 single point with independent-particle optics, 2 runs (26 atoms, 60 k-points): 14 s (1 k-point for the optics, 35 empty bands) and 4.2 min (66 empty bands, k·p interpolation between the k-points) on 16 vCPUs (Intel Xeon).", "Together these used 83 vCPU-minutes."]}}